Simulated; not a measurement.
{"formula": "SnTe2Se6", "space_group": "C2/m", "property": "large polarons", "method": {"name": "r²SCAN+rVV10, by Fröhlich's model and Feynman's solution of it, from the band masses, the Born charges and the vibrations at Γ, with the response to a field in r²SCAN", "program": "dft", "known_error": "In our tests on six simple semiconductors and halides, the electrons' coupling lay within 20% of the value that follows from measurements in five (listed by Devreese, arXiv:cond-mat/0004497) and was half of it in CuCl (whose measured phonon we took from memory), and holes, edges of d or f bands and compounds of Pb, Bi or Po weren't tested."}, "notes": ["Spin–orbit coupling is left out. Where an edge is made of the levels of Sn or Te or Se, other than s levels, it can change that carrier's mass severalfold, and the other values change with the mass.", "Masses are in electron masses, at the polar phonons' energy from each band edge, and α is the Fröhlich coupling. The model leaves out short-range forces, which can trap a carrier whatever its α.", "Here k is in the reciprocal vectors of the cell that is given."], "caution": "Some of these results are doubtful; see the notes after them.", "values": {"electron_frohlich_coupling": 0.558, "electron_polaron_binding_meV": 11, "electron_polaron_mass_m_e": 0.27, "hole_frohlich_coupling": null, "hole_polaron_binding_meV": null, "hole_polaron_mass_m_e": null, "mean_longitudinal_polar_phonon_meV": 20}, "structure": {"cell": {"a": 16.757, "b": 3.902, "c": 7.707, "beta": 102.26}, "sites": [["Sn", "2a", 0, 0, 0], ["Te", "4i", 0.3341, 0, 0.6674], ["Se", "4i", 0.1657, 0, 0.0696], ["Se", "4i", 0.1604, 0, 0.5912], ["Se", "4i", 0.504, 0, 0.7532]], "relaxed_in": "r²SCAN+rVV10", "starting_structure": "a calculated one from the Alexandria database"}, "ground_state": {"method": "r²SCAN+rVV10", "program": "dft", "energy_above_hull_meV_per_atom": 14, "magnetic_order": "none"}, "notes_on_the_results": {"notes": ["ε∞ is 15.98 and ε₀ is 60.7, and 1/ε∞ − 1/ε₀, as a mean over directions, is 0.0429. The longitudinal polar modes that screen most lie between 15 and 24 meV.", "Electrons, at Γ: the conductivity mass is 0.24, and α uses ⟨√m⟩² = 0.25. Summed over the polar modes, α is 0.56, and with a mean phonon of 20 meV the length √(ħ/2mω) is 27.9 Å. The polaron is bound by 11.2 meV, and its mass is 0.27.", "Holes, at the zone-boundary point k = (1, 0, 0): the conductivity mass is 0.66, and α uses ⟨√m⟩² = 1.8. Summed over the polar modes, α is 1.55, and with a mean phonon of 20 meV the length √(ħ/2mω) is 10.5 Å. The polaron is bound by 31.0 meV, and its mass is 1.2. With the band's anisotropy, the coupling adds to the polaron's mass, to first order, as α = 3.01 would in a round band. By direction and band, the masses run from about 0.22 to 20 or more, so one mass stands for them only roughly. The conductivity mass and the polaron's mass are unsure, since they depend on how the band is interpolated and averaged between the calculated directions. The band is no ellipsoid, and by a rough estimate its warping could change the polaron's mass by a tenth to a fifth. None of these numbers for the holes counts as a value, since in r²SCAN+rVV10 another valley, or a flat stretch of the band, lies within 0.05 eV of their edge, and the model leaves that out.", "Each band within 0.12 eV of an edge is calculated out to 0.4 Å⁻¹ from it, and interpolated smoothly between the calculated directions. The conductivity mass is from the carriers' mean squared speed in those bands, by Boltzmann's weights. Their kT is set to two fifths of the phonons' energy, so that a parabolic band's current would be carried at that energy.", "For the coupling and the range of masses, a band is taken as a parabola in each direction, which understates α and the polaron's mass where it flattens further out. Where it doesn't reach the phonons' energy, the parabola is fitted where it comes nearest to that, and is rough. In the coupling, a split-off band counts by its Boltzmann factor at 300 K, or is left out if it's over 0.04 eV away and flat in some direction. A polaron's mass is the conductivity mass times the factor that Feynman's whole solution gives for the ellipsoid that best fits its band.", "With so narrow a calculated gap, ε∞ and a light band's mass can be far off, and the polarons' values with them.", "The remaining notes are on the crystal's structure and ground state.", "In r²SCAN+rVV10, a gap as narrow as this crystal's is often half the real one, or less."]}, "run_times": {"this_property": ["r²SCAN+rVV10 finite-difference Γ-point phonons with their ground state (9 atoms, 160 k-points): 1.8 min on 16 vCPUs (AMD EPYC).", "r²SCAN DFPT permittivity and Born charges with their ground state (9 atoms, 160 k-points, further k-points of its own for the field's response): 77 s on 16 vCPUs (AMD EPYC).", "r²SCAN+rVV10 single point with band energies, 2 runs (9 atoms, 96 k-points, bands at 105 k-points): 9 to 10 s each on 16 vCPUs (AMD EPYC).", "Together these used 54 vCPU-minutes."]}}